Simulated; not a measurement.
{"formula": "SrGa2O4", "space_group": "P2_1/c", "property": "doping limits", "method": {"name": "r²SCAN supercells of the charged native defects, at one k-point, corrected for their size, and set against HSE06's band edges, with the energies of some that come near setting a limit from a larger supercell of 224 atoms", "program": "VASP 6.6.1, with our DFT code for the band edges and the permittivity, and pydefect 0.10.1 for the correction", "known_error": "Where two crystals' limits differed by 0.75 eV or more, the one with the lower value had reached the higher measured carrier density in 26 of 26 p-type pairs, mostly against three oxides, and 36 of 47 n-type ones, and in wide gaps the limits can be too hopeful by 0.7 eV or more."}, "notes": ["The limits are from vacancies of Sr, Ga and O; interstitial Sr, Ga and O; the antisites O on Sr, O on Ga, Sr on O, Ga on O, Ga on Sr and Sr on Ga. Of the sites of Ga and O, only three each were calculated. Net charges are in brackets, with any spin. With its electrons paired, each is taken at its usual charges, or, if it has none, at growing charges of both signs, up to one that is too great for it, and beyond 4 only as far as its ions' full charges lead. Unpaired electrons are tried where one of those states has a level for them. A listed state needn't be the defect's stable one anywhere in the gap, and at a high charge may include carriers that the host traps beside it. The supercell has 112 atoms, and its images lie 12.0 Å apart. There, at one mean-value k-point, away from Γ, VASP relaxed 240 defect structures with PBEsol, and then, with r²SCAN, each defect's best at each charge that it held. A relaxation stops, often at its first step in the second functional, once it is predicted to gain under 4 meV more in the first or 8 meV in the second, and that gain is counted. One that runs out of steps may have up to 50 meV left. The size correction (after Kumagai and Oba) uses a static permittivity of 8.9 to 13.2 by axis.", "A limit is the Fermi level at which the first of these native defects costs nothing, and says nothing of whether a dopant dissolves or is shallow.", "The remaining notes are on the crystal's structure and ground state.", "The gap in r²SCAN is typically 20 to 30% too narrow, by our tests."], "caution": "Some of these results are doubtful; see the notes after them.", "structure": {"cell": {"a": 8.119, "b": 10.752, "c": 12.002, "beta": 131.05}, "sites": [["Sr", "4e", 0.2035, 0.1532, 0.1994], ["Sr", "4e", 0.2208, 0.6089, 0.2256], ["Ga", "4e", 0.1683, 0.1144, 0.905], ["Ga", "4e", 0.2585, 0.6142, 0.9296], ["Ga", "4e", 0.3486, 0.1371, 0.5677], ["Ga", "4e", 0.4025, 0.6348, 0.593], ["O", "4e", 0.0829, 0.5353, 0.7498], ["O", "4e", 0.1056, 0.2413, 0.4542], ["O", "4e", 0.1852, 0.7164, 0.4163], ["O", "4e", 0.2449, 0.5197, 0.0524], ["O", "4e", 0.3165, 0.0266, 0.0794], ["O", "4e", 0.3144, 0.1165, 0.8355], ["O", "4e", 0.4524, 0.135, 0.472], ["O", "4e", 0.4637, 0.7176, 0.7516]], "relaxed_in": "r²SCAN", "starting_structure": "a calculated one from the Materials Project"}, "values": {"host_band_gap_eV": 4.53, "p_type_limit_above_valence_band_eV": null, "n_type_limit_below_conduction_band_eV": -0.24, "growth_for_these_limits": "the best for each doping"}, "ground_state": {"method": "r²SCAN", "program": "our DFT code", "energy_above_hull_meV_per_atom": 0, "magnetic_order": "none"}, "notes_on_the_results": {"notes": ["Aligned by the mean electrostatic potential, HSE06's valence-band top lies 0.80 eV below r²SCAN's, and its conduction-band bottom 0.33 eV above r²SCAN's, whose gap is 3.39 eV with the supercell's settings. The chemical potentials are bounded by the crystal's competing phases, calculated in our DFT code with r²SCAN at 0 K, and by O₂ at 1000 K and 1 bar, with free energies from CODATA and the NIST-JANAF tables. Any lower form of its own formula is ignored.", "With r²SCAN, VASP also relaxed the defects that come within 0.2 eV of setting the n-type limit in a larger supercell, of 224 atoms whose images lie 16.1 Å apart, and corrected them likewise. That changed their energies by −0.05 eV for interstitial O (2−). The results include those changes, while the structures and the other defects' energies are the first cell's. The first cell alone gave an n-type limit of −0.26 eV. In our tests, doubling the cell once more moved such defects' pinning levels by 0.03 eV on average, either way, and by 0.16 at most.", "p-type limit: not settled, since the atoms didn't settle around one form of Ga on O (5+), which might pin first. The structures that did settle put it at 0.99 eV or more, counted from the valence-band top into the gap. With the Fermi level at that value, the O vacancy (2+) costs nothing. This is with chemical potentials, counted from the elements at 0 K, of −5.22 eV for Sr, −3.80 eV for Ga and −1.10 eV for O, in equilibrium with O₂ gas at 1000 K and 1 bar and solid Sr₃Ga₄O₉ from the Materials Project.", "In that growth, with the Fermi level at the valence-band top, the formation energies, in the order in which the donors would pin it, are −1.98 eV for the O vacancy (2+), −2.51 eV for interstitial Ga (3+), −1.43 eV for interstitial Sr (2+), −2.76 eV for Ga on O (5+), −2.02 eV for Sr on O (4+), −1.97 eV for Ga on O (4+, spin 1/2), −0.70 eV for Ga on O (3+), 0.62 eV for interstitial Ga (2+, spin 1/2), 0.61 eV for the O vacancy (+, spin 1/2), 0.80 eV for Ga on Sr (+), 1.70 eV for Sr on O (2+), 3.39 eV for Ga on O (2+, spin 1/2), 3.01 eV for interstitial Ga (+), 4.94 eV for O on Ga (+) and 5.84 eV for Ga on O (+). For a lower form of Sr on O (2+) and Sr on O (3+) there is only a rough estimate from PBEsol, by which each would pin the Fermi level later. Around the O vacancy (2+), its 2 nearest Ga (at first 1.82 Å away) move by up to 0.9 Å outwards.", "n-type limit: −0.24 eV, counted from the conduction-band bottom into the gap, and so inside the band. Only with the Fermi level there would interstitial O (2−) cost nothing. In a gap this wide, the error in that edge leaves it open whether n-type doping is hindered. This is in the growth that favours n-type doping most, with chemical potentials, counted from the elements at 0 K, of −2.69 eV for Sr, 0.00 eV for Ga and −3.63 eV for O, in equilibrium with elemental Ga and solid Sr₃Ga₄O₉ from the Materials Project.", "In that growth, with the Fermi level at the conduction-band bottom, the formation energies, in the order in which the acceptors would pin it, are 0.48 eV for interstitial O (2−), 1.76 eV for the Ga vacancy (3−), 1.30 eV for the Sr vacancy (2−), 4.03 eV for O on Ga (5−), 3.52 eV for O on Sr (4−), 1.09 eV for Sr on Ga (−), 5.27 eV for O on Ga (4−, spin 1/2), 3.98 eV for Ga on O (3−), 1.45 eV for Ga on Sr (−), 4.87 eV for O on Sr (3−, spin 1/2), 3.41 eV for Ga on O (2−, spin 1/2), 4.05 eV for the Ga vacancy (2−, spin 1/2), 6.45 eV for O on Ga (3−), 2.69 eV for interstitial O (−, spin 1/2), 5.92 eV for O on Sr (2−), 3.20 eV for Ga on O (−), 7.75 eV for O on Ga (2−, spin 1/2), 4.35 eV for the Sr vacancy (−, spin 1/2), 8.44 eV for O on Sr (−, spin 1/2) and 9.48 eV for O on Ga (−). Where a defect costs more at a greater charge, by these energies it never takes that charge with the Fermi level in the gap. For a lower form of O on Ga (5−) there is only a rough estimate from PBEsol, by which it would pin the Fermi level later. Interstitial O (2−) has 3 Ga at 1.92 to 2.12 Å and 1 Sr at 2.43 Å, and one O atom has moved 1.0 Å away from it.", "HSE06 often falls short in a gap this wide. DD-RSH-CAM, a hybrid whose exact exchange follows the crystal's screening in r²SCAN, puts the band edges 6.5 eV apart, by our DFT code and without spin–orbit coupling. In oxides that is often 0.5 eV or more too wide. With its edges in place of HSE06's, the same defects would give an n-type limit of 0.27 eV. In our tests on four oxides and nitrides, published n-type limits lay within about 0.2 eV of DD-RSH-CAM's, and three p-type ones between the two hybrids'.", "O on Sr (2+), O on Sr (+), O on Ga (3+) and O on Ga (2+) are left out, since each doesn't hold that charge here, and takes electrons from the valence band or from distant atoms. Sr on O (2−) and Sr on O (−) are left out, since each doesn't hold that charge here, and gives electrons to the conduction band or to distant atoms. Whether a defect holds a charge was tested only in PBEsol or r²SCAN, so a state that is left out might be held with the Fermi level between r²SCAN's band edge and HSE06's. The n-type limit lies beyond r²SCAN's own band edge, so such a state could pin the Fermi level sooner. One of the runs for each of O on Ga (3+), Sr on O (4+) and Ga on O (5+) gave no usable energy, so a cheaper form may have been missed."]}, "run_times": {"this_property": ["Our DFT code, r²SCAN single point (56 atoms, 16 k-points): 11 s on 16 vCPUs (AMD EPYC).", "Our DFT code, HSE06 single point with band energies (56 atoms, 8 k-points, bands at 5 k-points): 5.8 min on 32 vCPUs (AMD EPYC).", "Our DFT code, r²SCAN single point with band energies (56 atoms, 36 k-points, bands at 4 k-points): 20 s on 16 vCPUs (AMD EPYC).", "Our DFT code, r²SCAN DFPT Γ-point phonons, permittivity and Born charges with their ground state (56 atoms, 16 k-points, further k-points of its own for the field's response): 9.4 min on 16 vCPUs (AMD EPYC).", "pydefect, finite-size charge corrections, 273 runs: 2 to 5 s each on 4 vCPUs, summing to 11 min.", "Our DFT code, r²SCAN DFPT permittivity and Born charges with their ground state (56 atoms, 16 k-points, further k-points of its own for the field's response): 1.8 min on 16 vCPUs (AMD EPYC).", "Our DFT code, RPA@r²SCAN dielectric matrix at one q-point with its ground state (56 atoms, 1 k-point, 3,296 empty bands, 100 eV screening cutoff): 6.2 min on 16 vCPUs (Intel Xeon).", "Our DFT code, DD-RSH-CAM single point (56 atoms, 8 k-points): 5.1 min on 32 vCPUs (Intel Xeon).", "Our DFT code, DD-RSH-CAM's screened stand-in single point with band energies (56 atoms, 8 k-points, bands at 5 k-points): 7.2 min on 32 vCPUs (Intel Xeon).", "Its runs, timed or not, include those on the perfect crystal, and any on an element, but not those behind its hull of competing phases."]}}